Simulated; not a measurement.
{"formula": "Ga2GeSe6", "space_group": "C2/c", "property": "point defect", "of": {"defect": "Se vacancy", "site": ["Se", "8f", 0.0753, 0.0806, 0.1472]}, "method": {"name": "r²SCAN+rVV10 supercell at one k-point, searched from several starting structures in PBEsol, corrected for its size, and set against HSE06's band edges", "program": "VASP 6.6.1, with our DFT code for the band edges and the permittivity, and pydefect 0.10.1 for the correction", "known_error": "Seven anion vacancies' levels were 0.6 eV from measured ones on average; formation energies were 0.5 eV off for Schottky and Frenkel pairs, nearly all in halides, and a like calculation of neutral oxygen vacancies was 0.8 eV off."}, "notes": ["Charges from +2 to −2 were calculated, in a supercell of 54 atoms whose images lie 11.0 Å apart. There, at one mean-value k-point, away from Γ, VASP relaxed 15 defect structures with PBEsol, and then, with r²SCAN+rVV10, the best at each charge that the defect held. A relaxation stops, often at its first step in the second functional, once it is predicted to gain under 4 meV more in the first or 8 meV in the second, and that gain is counted. One that runs out of steps may have up to 50 meV left. The size correction (after Kumagai and Oba) uses a static permittivity of 5.4 to 11.2 by axis. Of three sites it is on the one that is lowest at a charge of 0, by 0.65 and 0.69 eV in PBEsol. Its other charges were started only there, and on another site its levels may differ.", "Only the nearest neighbours are listed, so longer bonds may be left out.", "The remaining notes are on the crystal's structure and ground state.", "The gap in r²SCAN+rVV10 is typically 20 to 30% too narrow, by our tests."], "caution": "Some of these results are doubtful; see the notes after them.", "structure": {"cell": {"a": 11.463, "b": 16.368, "c": 5.704, "beta": 108.71}, "sites": [["Ga", "8f", 0.2159, 0.1537, 0.4686], ["Ge", "4e", 0, 0.3415, 0.25], ["Se", "8f", 0.0753, 0.0806, 0.1472], ["Se", "8f", 0.117, 0.2673, 0.6209], ["Se", "8f", 0.1577, 0.4162, 0.1695]], "relaxed_in": "r²SCAN+rVV10", "starting_structure": "a calculated one from the Alexandria database"}, "values": {"stable_charges": null, "transition_levels": null, "formation_energy_with_fermi_level_at_valence_band_top_eV": null, "formation_energy_with_fermi_level_in_mid_gap_eV": null}, "ground_state": {"method": "r²SCAN+rVV10", "program": "our DFT code", "energy_above_hull_meV_per_atom": 84, "magnetic_order": "none"}, "notes_on_the_results": {"notes": ["The band edges are HSE06's, by our DFT code, 2.3 eV apart. Aligned by the mean electrostatic potential, HSE06's valence-band top lies 0.30 eV below r²SCAN+rVV10's, and its conduction-band bottom 0.33 eV above r²SCAN+rVV10's, whose gap is 1.71 eV with the supercell's settings. Unless it is said below, a deep level stays put while those edges move, so its depth changes by that edge's shift.", "The defect's levels aren't settled, since at a charge of +2, −1 and −2 the whole cell rearranged. Started from the same rearrangement, the perfect supercell gains nothing that matters in PBEsol, so the rearrangement is the defect's own, and reaches too far for this cell.", "The study goes on without counting those runs of the defect, so none of the numbers below is settled. That leaves no calculated state at a charge of +2, −1 and −2, though one there may be stable. It may lie far lower, so any formation energy below may be far too high, and any charge beyond those that were calculated is a guess. The states that are counted give no level in the gap.", "At a charge of 0, one Se atom nearby moves 1.0 Å, to lie between two empty sites, and then has 2 Ga at 2.41 Å.", "Formation energy, not settled: 0.89 eV with the Fermi level in mid-gap (0.89 eV at the valence-band top and 0.89 eV at the conduction-band bottom), under the conditions of growth that favour the defect most, with a chemical potential, counted from the element at 0 K, of 0.00 eV for Se, in equilibrium with elemental Se. These energies put the crystal 84 meV per atom above its competing phases of other formulas, so it is taken as level with them, which narrows the chemical potentials' range or fixes them.", "At a charge of +2, −1 and −2 at least one starting structure didn't settle, or rearranged the whole cell, and is left out.", "These further numbers aren't settled. States at a charge of +2, −1 and −2 aren't counted, since the whole cell rearranged. If they are counted, then by r²SCAN+rVV10's own states, at +2, +1, 0, −1 and −2, (0/−1) lies 0.77 eV below the conduction-band bottom, (−1/−2) lies 0.40 eV below the conduction-band bottom and the uncounted state at a charge of +2 misses being stable by 0.46 eV. A carrier in a wide orbital is counted from its band edge there, and moves with it from r²SCAN to HSE06. The energy of so spread a hole depends on the cell. At its one k-point, the perfect crystal's highest filled level lies 0.09 eV below the valence-band top.", "The remaining notes are on the crystal's structure and ground state.", "The crystal's relaxation moved far from the starting structure."]}, "run_times": {"this_property": ["Our DFT code, r²SCAN single point (18 atoms, 24 k-points): 17 s on 4 vCPUs (AMD EPYC).", "Our DFT code, r²SCAN single point (18 atoms, 72 k-points): 12 s on 16 vCPUs (AMD EPYC).", "Our DFT code, r²SCAN single point with band energies, 3 runs (18 atoms, 24 k-points): from 14 s (bands at 47 k-points) to 20 s (bands at 71 k-points) on 16 vCPUs (AMD EPYC), summing to 48 s.", "Our DFT code, r²SCAN single point with band energies (18 atoms, 45 k-points, bands at 4 k-points): 65 s on 4 vCPUs (Intel Xeon).", "Our DFT code, HSE06 single point with band energies (18 atoms, 24 k-points, bands at 5 k-points): 4.3 min on 32 vCPUs (Intel Xeon).", "Our DFT code, r²SCAN DFPT Γ-point phonons, permittivity and Born charges with their ground state (18 atoms, 36 k-points, further k-points of its own for the field's response): 2.0 min on 16 vCPUs (AMD EPYC).", "pydefect, finite-size charge corrections, 14 runs: 2 s each on 4 vCPUs, summing to 28 s.", "Its runs, timed or not, include those on the perfect crystal, and any on an element, but not those behind its hull of competing phases."]}}